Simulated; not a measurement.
{"formula": "CaSn2Br6", "space_group": "C2/m", "property": "band gap", "method": {"name": "HSE06, without phonons or spin–orbit coupling, but for the values that name the coupling", "program": "dft", "known_error": "In our tests on 31 oxides and halides of Zn, Cd, Ga, In, Ge, Sn or Sb, HSE06's gap was nearly always narrower than the measured one, by 0.55 eV on average."}, "notes": ["The change that spin–orbit coupling makes to the gap is from HSE06 made self-consistent with it.", "If this is a halide perovskite, its gap with the coupling is far too narrow: in our tests by 0.5 eV with germanium, and in static cubic cells by 1.1 to 2.1 with tin and 1.5 with lead.", "Coordinates of k are in the reciprocal axes of the conventional cell."], "caution": "The crystal's structure or ground state is in some doubt; see the notes after the results.", "values": {"band_gap_eV": 3.19, "gap_type": "indirect, but nearly direct", "valence_top_at": "zone-boundary point k = (1, 0, 0)", "conduction_bottom_at": "zone-boundary point k = (1, 0, 0.5)", "least_direct_gap_eV": 3.21, "least_direct_gap_at": "zone-boundary point k = (1, 0, 0.5)", "band_gap_with_spin_orbit_eV": 3.13, "least_direct_gap_with_spin_orbit_eV": 3.15}, "structure": {"cell": {"a": 14.457, "b": 4.249, "c": 9.07, "beta": 86.98}, "sites": [["Ca", "2a", 0, 0, 0], ["Sn", "4i", 0.3811, 0, 0.6257], ["Br", "4i", -0.0358, 0, 0.3104], ["Br", "4i", 0.2487, 0, 0.3274], ["Br", "4i", 0.3692, 0, 0.9413]], "relaxed_in": "r²SCAN+rVV10", "starting_structure": "a calculated one from the Alexandria database"}, "ground_state": {"method": "r²SCAN+rVV10", "program": "dft", "energy_above_hull_meV_per_atom": 7, "band_gap_eV": 2.73, "band_gap_with_spin_orbit_eV": 2.67, "magnetic_order": "none"}, "notes_on_the_results": {"notes": ["The remaining notes are on the crystal's structure and ground state.", "The crystal's relaxation moved far from the starting structure."]}, "run_times": {"this_property": ["HSE06 single point with band energies, 2 runs (9 atoms, bands at 1 k-point): 8 s (16 k-points) and 16 s (48 k-points) on 16 vCPUs (AMD EPYC).", "HSE06+SOC single point with band energies (9 atoms, 16 k-points, bands at 1 k-point): 69 s on 16 vCPUs (Intel Xeon).", "Together these used 25 vCPU-minutes."]}}